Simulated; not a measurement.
{"formula": "La2PtAu", "space_group": "P2_1/m", "property": "electric field gradients and quadrupole couplings", "method": {"name": "r²SCAN", "program": "dft", "known_error": "These runs use's own PAW data, which differ from the ground state's."}, "notes": ["The gradients are for atoms at rest. Vzz is the tensor's principal value of largest size. A coupling is the size of eQVzz/h, for the isotope's tabulated quadrupole moment Q (Stone, IAEA, INDC(NDS)-0833, 2021). A site's number counts its element's sites in the structure's order.", "Spin–orbit coupling is left out, which can move the gradients at and beside Pt and Au. In our tests it moved some heavy elements' by next to nothing, and Bi's in Bi₂Se₃ by over half.", "We haven't compared a gradient at Pt with measurement, so the known error doesn't cover it."], "caution": "Some of these results are doubtful; see the notes after them.", "values": {"sites": {"La1": {"Vzz_1e21_V_per_m2": 1.41, "asymmetry": 0.95, "isotope": "139La", "quadrupole_coupling_size_MHz": 7.05, "highest_NQR_line_MHz": 1.36}, "La2": {"Vzz_1e21_V_per_m2": -2.45, "asymmetry": 0.76, "isotope": "139La", "quadrupole_coupling_size_MHz": 12.2, "highest_NQR_line_MHz": 2.45}, "Pt": {"Vzz_1e21_V_per_m2": 17.1, "asymmetry": 0.91}, "Au": {"Vzz_1e21_V_per_m2": 21.0, "asymmetry": 0.44, "Vzz_axis": "along c", "isotope": "197Au", "quadrupole_coupling_size_MHz": 278, "highest_NQR_line_MHz": 144}}}, "structure": {"cell": {"a": 6.126, "b": 4.605, "c": 8.003, "beta": 109.94}, "sites": [["La", "2e", 0.2246, 0.25, 0.4395], ["La", "2e", 0.2336, 0.25, 0.9251], ["Pt", "2e", 0.6877, 0.25, 0.2947], ["Au", "2e", 0.6797, 0.25, 0.7936]], "relaxed_in": "r²SCAN", "starting_structure": "a calculated one from the Open Quantum Materials Database"}, "ground_state": {"method": "r²SCAN", "program": "dft", "energy_above_hull_meV_per_atom": 0, "magnetic_order": "none"}, "notes_on_the_results": {"notes": ["By Löwdin's projections in the DFT code, Au's d orbitals hold 9.57 electrons, and dxy + dx²−y² − (dxz + dyz)/2 − dz² is −0.01, with z along the axis of Vzz. These counts move charge from anions to cations, so they compare only between sites with like neighbours, and to about 0.03 electron. A positive imbalance makes Vzz more positive, but uneven p orbitals, which aren't counted, often outweigh it.", "The gradient at Pt is what is left of large parts that cancel.", "The gradient at Au is less sure than the known error says. Those of linear gold(I) were 11 to 38% too small, and those of square-planar gold(III) up to 1.9 mm/s off, most of all where the measured one is near zero.", "At La1, La2 and Pt, a coarser mesh of k-points may change the gradient by up to a quarter, or by 0.04 × 10²¹ V/m² where it is small.", "Where the asymmetry is near 1, Vzz's sign and axis say little."]}, "run_times": {"this_property": ["r²SCAN single point with electric field gradients (8 atoms, 1,820 k-points): 3.5 min on 16 vCPUs (Intel Xeon).", "r²SCAN single point with electric field gradients on a coarser k-mesh as a check (8 atoms, 882 k-points): 2.2 min on 4 vCPUs (Intel Xeon).", "r²SCAN single point (8 atoms, 420 k-points): 18 s on 16 vCPUs (Intel Xeon).", "Together these used 70 vCPU-minutes."]}}